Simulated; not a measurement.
{"formula": "LaScO3", "space_group": "Pnma", "property": "an insulator's quasiparticle gap, as photoemission measures it", "method": {"name": "G₀W₀, starting from the crystal as relaxed in r²SCAN", "program": "dft", "settings": {"start": "r²SCAN"}, "as_run": ["G₀W₀ from r²SCAN, by the DFT code, on the structure that r²SCAN relaxed in the DFT code, with the screening's full dependence on frequency and without spin–orbit coupling or phonons. G₀W₀'s gap includes the effect of the self-energy's off-diagonal terms."], "by_quantity": ["band gap, least direct gap: G₀W₀ from r²SCAN"], "in_general": "One step of many-body perturbation theory corrects a starting functional's band edges for screened exchange and correlation. Excitons, phonons and spin–orbit coupling, which usually lower absorption edges, are left out. Started from r²SCAN it averaged 0.1 eV above 24 simple solids' measured gaps, and started from HSE06 0.3, scattering by 0.2. Those tests extrapolated the basis, where this calculation takes the DFT code's correction for it, and their errors needn't hold where compact d or f levels form a band edge. None of these tests had the self-energy's off-diagonal terms. The DFT code calculates the quasiparticle levels. Our own scripts extrapolate them in k-points, apply the DFT code's correction for the incomplete basis and the effect of its off-diagonal terms, interpolate the corrections onto the crystal's denser bands, and for heavy atoms may estimate spin–orbit coupling from its effect in r²SCAN."}, "caution": "Some of these results are doubtful; see the notes after them.", "structure": {"cell": {"a": 5.796, "b": 8.097, "c": 5.678}, "sites": [["La", "4c", 0.0438, 0.25, 0.4891], ["Sc", "4a", 0, 0, 0], ["O", "4c", 0.4679, 0.25, 0.598], ["O", "8d", 0.2042, 0.5522, 0.7043]], "relaxed_in": "r²SCAN", "starting_structure": "a measured one from the Crystallography Open Database"}, "values": {"band_gap_by_G₀W₀_from_r²SCAN_in_eV": 6.43, "least_direct_gap_by_G₀W₀_from_r²SCAN_in_eV": 6.43, "excess_of_the_least_direct_gap_over_the_band_gap_by_G₀W₀_from_r²SCAN_in_eV": 0}, "notes_on_the_results": {"notes": ["G₀W₀ from r²SCAN, by the DFT code, on the structure that r²SCAN relaxed in the DFT code, with the screening's full dependence on frequency and without spin–orbit coupling or phonons. G₀W₀'s gap includes the effect of the self-energy's off-diagonal terms.", "Band gap by G₀W₀: 6.43 eV, direct, at Γ. Other k-points, in another valley or along a flat band, lie so near an edge in energy that whether the gap is direct is too close to tell. Taken at face value, the valence band is 0.03 eV lower at a point near k = (0.09, 0, 0.24) than at Γ, and the conduction band is 0.05 eV higher at a point near k = (0.13, 0.04, 0.21) than at Γ. Here k is in the reciprocal axes of the conventional cell.", "In r²SCAN, G₀W₀'s two edge states lie 4.50 eV apart. With bare exact exchange in place of r²SCAN's exchange and correlation they would lie 17.2 eV apart, so screening and the bands' mixing together take back 10.8 eV. The quasiparticles' weights Z are 0.77 at the top and 0.79 at the bottom.", "Convergence: 27 k-points, with the screening and the empty bands cut off at 100 eV, give an unconverged 6.72 eV between the two states that form the edges once the basis is corrected, but before the bands mix. Extrapolating the mesh, from 8 and 27 points, changes that by 0.00 eV. The DFT code's own correction for the incomplete basis, taken from two further runs on that finer mesh, one without it and one with it and with the program's own choice of bands and screening cutoff, changes it by −0.01 eV. The self-energy's off-diagonal terms, which let the bands mix, are from one more run on that mesh, with more bands, and change the gap by −0.28 eV. The numerical error is about ±0.26 eV, mostly from the basis. That error's share from the basis isn't measured for this crystal, but is taken as 40% of the correction, and at least 0.25 eV. That of the mixing is taken as 1% of the gap.", "r²SCAN can mix the empty f levels of La with the d levels, which the off-diagonal terms can undo. The weights Z, the gaps between the same states and any remark on the bands' order are for the states before they mix. The compact f levels of La converge very slowly with the basis in GW, so where they form a band edge, the gap rests on the DFT code's correction for that basis, and may be off by a few tenths of an eV. Spin–orbit coupling changes r²SCAN's gap by under 0.02 eV.", "The self-energy's off-diagonal terms, which G₀W₀ usually leaves out, are included here. They change its band gap by −0.28 eV, and that figure may be off by an amount that isn't measured for this crystal."], "on_the_method": {"caveats": ["r²SCAN can mix the empty f levels of La with the d levels, which the off-diagonal terms can undo. The weights Z, the gaps between the same states and any remark on the bands' order are for the states before they mix. The compact f levels of La converge very slowly with the basis in GW, so where they form a band edge, the gap rests on the DFT code's correction for that basis, and may be off by a few tenths of an eV.", "The self-energy's off-diagonal terms, which G₀W₀ usually leaves out, are included here. They change its band gap by −0.28 eV, and that figure may be off by an amount that isn't measured for this crystal.", "The numerical error is about ±0.26 eV, mostly from the basis. That error's share from the basis isn't measured for this crystal, but is taken as 40% of the correction, and at least 0.25 eV. That of the mixing is taken as 1% of the gap."], "uncertainty_of_the_calculation": {"band gap": "0.26 eV"}}}, "run_times": {"this_calculation": ["G₀W₀@r²SCAN quasiparticle energies with their ground state (20 atoms, 8 k-points, 685 bands, 100 eV screening cutoff): 44 s on 4 vCPUs (AMD EPYC).", "G₀W₀@r²SCAN quasiparticle energies with their ground state (20 atoms, 3×3×3 k-mesh, 685 bands, 100 eV screening cutoff): 27 s on 16 vCPUs (AMD EPYC).", "G₀W₀@r²SCAN quasiparticle energies without the basis correction, with their ground state (20 atoms, 3×3×3 k-mesh, 685 bands, 100 eV screening cutoff): 1.8 min on 16 vCPUs (Intel Xeon).", "G₀W₀@r²SCAN quasiparticle energies with the basis correction, with their ground state (20 atoms, 3×3×3 k-mesh, 512 bands, 100 eV screening cutoff): 1.9 min on 16 vCPUs (Intel Xeon).", "G₀W₀@r²SCAN quasiparticle energies with the basis correction and off-diagonal terms, with their ground state (20 atoms, 3×3×3 k-mesh, 623 bands, 100 eV screening cutoff): 8.3 min on 16 vCPUs (Intel Xeon).", "r²SCAN single point with band energies (20 atoms, 36 k-points, bands at 8 k-points): 12 s on 4 vCPUs (AMD EPYC).", "r²SCAN+SOC single point with band energies (20 atoms, 36 k-points, with a search for the band edges over many further k-points): 24 s on 16 vCPUs (AMD EPYC).", "Together these used 3.5 vCPU-hours."]}}